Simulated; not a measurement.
{"formula": "KCu3O(SO4)2Cl", "space_group": "Pnma", "property": "orbital make-up of the electronic states", "method": {"name": "r²SCAN+U (U = 3 eV on Cu), with Löwdin's projections of the states", "program": "our DFT code", "known_error": "In our tests on eleven compounds of Cr to Ni, VASP's U, which acts on other orbitals than our DFT code's, gave the d states 1 to 9 points more of the valence edge, in one made the lowest empty state another band's, and moved the d states' centre up by up to 0.4 eV and the anion's p down by up to 0.6 in the five where those were compared, while another choice of orbitals often changes a share by 10 to 60% of itself."}, "notes": ["Our DFT code projects the states on free atoms' orbitals, made orthogonal by Löwdin's method, and our own script averages over energy, so counts and shares are approximate.", "A shell's centre is the mean energy of the middle 80% of its filled states, over all its element's atoms, and its marks are the means around their 10% and 90% points. Its count includes its share of the bonds, so a formally empty shell has one too.", "What a shell has below the lowest energy that is counted, as in the 2s bands of N, O and F, is left out, so its count can be short.", "Energies are from the valence-band top, and states are counted down to −12 eV, or −17 for K 3p. A shell may have gaps between its marks, so its centre is a mean and needn't be a level. Weight in a distant band can pull a mark far out, and the centre too.", "The U lowers the filled states of the shell that it acts on and raises the empty ones, so these figures depend on its size.", "The shares of the highest filled and the lowest empty state are means over any states that are degenerate with them. Those within 0.3 eV can differ, since a flatter band nearby can outweigh that state.", "The rest of the states lies in shells that aren't named, such as most elements' outer s, or in no orbital, as between the atoms. Most metals' empty p shells aren't projected on, so their neighbours' counts and shares take in part of that weight.", "The remaining notes are on the crystal's structure and ground state.", "A measured crystal that otherwise matches it is reported with a distortion to a lower symmetry, which the calculated one lacks.", "In our tests on ten oxides and oxychlorides of divalent Cu, the gap in r²SCAN with a U missed measured ones by 0.4 eV on average, and was from 1.0 too narrow to 0.4 too wide.", "r²SCAN+U can choose the wrong magnetic order, or give one to a crystal that really has none."], "caution": "The crystal's structure or ground state is in some doubt; see the notes after the results.", "values": {"filled_shells": {"K 3p": {"electrons_per_atom": 6.0, "centre_eV": -11.51, "lower_mark_eV": -11.6, "upper_mark_eV": -11.5}, "Cu 3d": {"electrons_per_atom": 9.2, "centre_eV": -3.16, "lower_mark_eV": -5.3, "upper_mark_eV": -1.2}, "S 3p": {"electrons_per_atom": 1.2, "centre_eV": -6.63, "lower_mark_eV": -7.6, "upper_mark_eV": -3.4}, "Cl 3p": {"electrons_per_atom": 5.6, "centre_eV": -1.91, "lower_mark_eV": -3.9, "upper_mark_eV": -0.8}, "O 2p": {"electrons_per_atom": 5.0, "centre_eV": -3.35, "lower_mark_eV": -7.4, "upper_mark_eV": -0.7}}, "shares_within_0.3_eV_of_the_valence_band_top_percent": {"O 2p": 67, "Cu 3d": 23, "Cl 3p": 7, "the rest": 2}, "shares_within_0.3_eV_of_the_conduction_band_bottom_percent": {"Cu 3d": 67, "O 2p": 19, "Cl 3p": 8, "S 3p": 1, "the rest": 6}, "shares_of_the_highest_filled_state_percent": {"O 2p": 64, "Cu 3d": 23, "Cl 3p": 9, "the rest": 3}, "shares_of_the_lowest_empty_state_percent": {"Cu 3d": 71, "O 2p": 15, "Cl 3p": 7, "S 3p": 1, "the rest": 7}}, "structure": {"cell": {"a": 9.751, "b": 7.057, "c": 12.876}, "sites": [["K", "4c", 0.1381, 0.25, 0.4255], ["Cu", "4a", 0, 0, 0], ["Cu", "4c", 0.1518, 0.25, 0.8518], ["Cu", "4c", 0.2218, 0.25, 0.0928], ["S", "4c", 0.3316, 0.25, 0.6455], ["S", "4c", 0.4304, 0.25, 0.2902], ["Cl", "4c", 0.3621, 0.25, 0.9418], ["O", "4c", 0.0782, 0.25, 0.9901], ["O", "4c", 0.0832, 0.25, 0.2137], ["O", "4c", 0.206, 0.25, 0.7077], ["O", "4c", 0.3865, 0.25, 0.1791], ["O", "4c", 0.4553, 0.25, 0.7093], ["O", "8d", 0.1223, 0.581, 0.8447], ["O", "8d", 0.1734, 0.5798, 0.0758]], "relaxed_in": "r²SCAN+U (U = 3 eV on Cu)", "starting_structure": "a measured one from the Crystallography Open Database"}, "ground_state": {"method": "r²SCAN+U", "program": "our DFT code", "energy_above_hull_meV_per_atom": 0, "magnetic_order": "antiferromagnetic"}, "notes_on_the_results": {"notes": ["The highest energy at which K 3p holds most of the states is −11.46 eV, and the next band begins 1.20 eV above that.", "The remaining notes are on the crystal's structure and ground state.", "The crystal's relaxation began in space group Pna2_1 with 64 atoms in the primitive cell, and ended within 0.03 Å of the higher symmetry of space group Pnma.", "In its magnetic order, a distortion shifts atoms by up to 0.02 Å, which is averaged out in the structure that is given.", "The electrons with a U may settle in several states, and this is the lowest that a search found in this cell."]}, "run_times": {"this_property": ["Our DFT code, r²SCAN+U single point with density of states (64 atoms, 36 k-points, 240-point k-mesh for the density of states, spin-polarised): 39 min on 16 vCPUs (AMD EPYC)."]}}